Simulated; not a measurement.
{"formula": "Mg6PtIn3", "space_group": "Pnnm", "property": "Bader charges", "method": {"name": "r²SCAN, with Bader's analysis of the density", "program": "our DFT code", "known_error": "In our tests on over 100 crystals, our DFT code's and VASP's mean charges of an element differed by 0.01 e in the median, and by about 0.3 e at most, in perchlorates, where our DFT code's match a calculation with all the electrons."}, "notes": ["Sites are numbered by element in the order of the structure's list, and are given only where an element's atoms differ by 0.05 e or more.", "A Bader charge is not an oxidation state: in a salt it's usually smaller, and in an alloy it also counts how the atoms share the space.", "Our own script averages the atoms' charges, and gives any maximum of the density on a bond between two like atoms of a non-metal or metalloid to those atoms.", "Electrons between the atoms, as in an electride, count as an atom's unless the density has a maximum there.", "The values leave out spin–orbit coupling."], "values": {"mean_charges_e": {"Mg": 1.43, "Pt": -3.84, "In": -1.59}, "charges_of_unlike_sites_e": {"Mg1": 1.42, "Mg2": 1.39, "Mg3": 1.49}, "mean_basin_volumes_Å3": {"Mg": 8.2, "Pt": 49.4, "In": 40.5}}, "structure": {"cell": {"a": 8.574, "b": 11.224, "c": 4.578}, "sites": [["Mg", "4g", 0.0269, 0.2347, 0], ["Mg", "4g", 0.2824, 0.8856, 0], ["Mg", "4g", 0.352, 0.5638, 0], ["Pt", "2a", 0, 0, 0], ["In", "2c", 0, 0.5, 0], ["In", "4g", 0.3515, 0.1697, 0]], "relaxed_in": "r²SCAN", "starting_structure": "a calculated one from the Alexandria database"}, "ground_state": {"method": "r²SCAN", "program": "our DFT code", "energy_above_hull_meV_per_atom": 60, "magnetic_order": "none"}, "run_times": {"this_property": ["Our DFT code, r²SCAN single point with Bader charges (20 atoms, 192 k-points): 23 s on 16 vCPUs (Intel Xeon)."]}}